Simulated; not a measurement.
{"formula": "FeCo5Ga6", "space_group": "Immm", "property": "magnetic moments under pressure", "method": {"name": "r²SCAN, from cells of slightly less and more volume with the shape and atoms relaxed, at 0 K", "program": "dft", "known_error": "In our tests of r²SCAN on three strongly magnetic metals, the net moment's fall with pressure was within 12% of the measured one in two of them, but three times too small in YFe₂, and in 29 crystals whose d ln m/d ln V was 1 or more, another meta-GGA found no magnetic order in half, and typically differed by a factor of two in the rest."}, "notes": ["The remaining notes are on the crystal's structure and ground state.", "r²SCAN puts the magnetic metals Cr, Fe and Co too low in energy beside many of their compounds, so one that has been made can seem unstable, most of all where that element is among its competing phases.", "r²SCAN can give a metal moments that are too large, or that the real one lacks, and can choose the wrong order."], "caution": "Some of these results are doubtful; see the notes after them.", "structure": {"cell": {"a": 3.999, "b": 5.881, "c": 12.001}, "sites": [["Fe", "2a", 0, 0, 0], ["Co", "2d", 0.5, 0, 0.5], ["Co", "4i", 0, 0, 0.3329], ["Co", "4j", 0.5, 0, 0.1689], ["Ga", "4h", 0, 0.2492, 0.5], ["Ga", "8l", 0, 0.2504, 0.1661]], "relaxed_in": "r²SCAN", "starting_structure": "a calculated one from the Alexandria database"}, "values": {"log_moment_slope_with_log_volume": 3.99, "hydrostatic_bulk_modulus_GPa": 161}, "ground_state": {"method": "r²SCAN", "program": "dft", "energy_above_hull_meV_per_atom": 73, "magnetic_order": "antiferromagnetic"}, "notes_on_the_results": {"notes": ["With 2% less and more volume (steps of 0.02 in ln V), and the shape and atoms relaxed, in the same magnetic order, the pressure changes by +3.38 and −3.05 GPa, which is a bulk modulus of 161 GPa. Each 1% of volume changes a by 0.28%, b by 0.44% and c by 0.28%.", "The integral of the spin density's size, which is 0.53 μB per atom, changes by −8.06% when squeezed and by +7.89% when stretched, so d ln m/d ln V is 3.99.", "Its elastic constants didn't settle whether the structure is mechanically stable, and these results are for it with its symmetry kept."]}, "run_times": {"this_property": ["r²SCAN relaxation in a fixed cell, 6 runs (24 atoms, 324 k-points, spin-polarised): from 72 s (1 step) to 1.8 min (3 steps) on 16 vCPUs (AMD EPYC), summing to 8.3 min."]}}